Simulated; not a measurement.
{"formula": "Zn4InSn", "space_group": "F-43m", "property": "Mössbauer parameters", "of": {"nucleus": "119Sn"}, "method": {"name": "r²SCAN", "program": "dft", "known_error": "In our tests its isomer shifts missed 27 measured ones by 0.12 mm/s on average, and its splittings were typically a quarter off, and too large for tin(II)."}, "notes": ["The parameters are for atoms at rest. Velocities are for the γ ray of 23.87 keV.", "The isomer shift is against CaSnO₃ or SnO₂, from the density at the nucleus by a straight line that is fitted to the measured shifts of 27 sites. How well it ranks similar crystals hasn't been tested.", "The values leave out spin–orbit coupling.", "The remaining notes are on the crystal's structure and ground state.", "r²SCAN puts grey tin, the reference for Sn, about 0.1 eV per atom too far below white tin, the metal (against the real difference in Mehl et al., arXiv:2010.07168). So a metal's formation energy can be about 0.1 eV too high for each Sn atom, as our fit to measured intermetallics also finds, with a wide scatter. That changes its energy above the hull only where elemental Sn is a competing phase."], "structure": {"cell": {"a": 7.616}, "sites": [["Zn", "16e", 0.6254, 0.6254, 0.6254], ["In", "4a", 0, 0, 0], ["Sn", "4c", 0.25, 0.25, 0.25]], "relaxed_in": "r²SCAN", "starting_structure": "a calculated one from the Alexandria database"}, "values": {"sites": {"Sn": {"isomer_shift_mm_per_s": 2.91, "quadrupole_splitting_mm_per_s": 0}}}, "ground_state": {"method": "r²SCAN", "program": "dft", "energy_above_hull_meV_per_atom": 154, "magnetic_order": "none"}, "notes_on_the_results": {"notes": ["By Löwdin's projections, Sn's valence shell holds 1.77 s and 3.05 p electrons. These counts move charge from anions to cations, so they compare only between sites with like neighbours, and to about 0.03 electron. In a few test crystals an s electron was worth about +3.6 mm/s of shift, and a p electron −0.4."]}, "run_times": {"this_property": ["r²SCAN single point with electric field gradients, 2 runs (6 atoms): 13 s (12×12×12 k-mesh) and 21 s (15×15×15 k-mesh) on 4 vCPUs (AMD EPYC).", "r²SCAN single point (6 atoms, 9×9×9 k-mesh): 8 s on 4 vCPUs (AMD EPYC).", "Together these used 2.8 vCPU-minutes."]}}